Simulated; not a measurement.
{"formula": "AgMg(SeO3)2", "space_group": "C2/m", "property": "orbital make-up of the electronic states", "method": {"name": "r²SCAN, with Löwdin's projections of the states", "program": "our DFT code", "known_error": "In our tests on 61 crystals, our DFT code and VASP agreed within 0.05 eV on a centre and 1 point on a share nine times in ten, but another choice of orbitals often changes a share by 10 to 60% of itself, and typically moves a centre by 0.1 eV, or by 0.3 for an early metal's d and 0.7 for a metal's p."}, "notes": ["Our DFT code projects the states on free atoms' orbitals, made orthogonal by Löwdin's method, and our own script averages over energy, so counts and shares are approximate.", "A shell's centre is the mean energy of the middle 80% of its filled states, over all its element's atoms, and its marks are the means around their 10% and 90% points. Its count includes its share of the bonds, so a formally empty shell has one too.", "What a shell has below the lowest energy that is counted, as in the 2s bands of N, O and F, is left out, so its count can be short.", "Energies are from the valence-band top, and states are counted down to −12 eV. A shell may have gaps between its marks, so its centre is a mean and needn't be a level. Weight in a distant band can pull a mark far out, and the centre too.", "The shares of the highest filled and the lowest empty state are means over any states that are degenerate with them. Those within 0.3 eV can differ, since a flatter band nearby can outweigh that state.", "The rest of the states lies in shells that aren't named, such as most elements' outer s, or in no orbital, as between the atoms. Most metals' empty p shells aren't projected on, so their neighbours' counts and shares take in part of that weight.", "These states are calculated without spin–orbit coupling, which would split Se 4p.", "The remaining notes are on the crystal's structure and ground state.", "r²SCAN can choose the wrong magnetic order, or give one to a crystal that really has none."], "caution": "The crystal's structure or ground state is in some doubt; see the notes after the results.", "structure": {"cell": {"a": 8.291, "b": 5.443, "c": 6.5, "beta": 94.23}, "sites": [["Ag", "2a", 0, 0, 0], ["Mg", "2c", 0, 0, 0.5], ["Se", "4i", 0.3502, 0, 0.7728], ["O", "4i", 0.2437, 0, 0.5504], ["O", "8j", 0.0161, 0.2568, 0.2512]], "relaxed_in": "r²SCAN", "starting_structure": "a calculated one from the Open Quantum Materials Database"}, "values": {"filled_shells": {"Ag 4d": {"electrons_per_atom": 9.4, "centre_eV": -3.42, "lower_mark_eV": -5.4, "upper_mark_eV": -1.6}, "Se 4p": {"electrons_per_atom": 2.1, "centre_eV": -5.15, "lower_mark_eV": -6.9, "upper_mark_eV": -1.5}, "O 2p": {"electrons_per_atom": 5.0, "centre_eV": -3.06, "lower_mark_eV": -6.5, "upper_mark_eV": -0.8}}, "shares_within_0.3_eV_of_the_valence_band_top_percent": {"O 2p": 62, "Ag 4d": 32, "Se 4p": 1, "the rest": 5}, "shares_within_0.3_eV_of_the_conduction_band_bottom_percent": {"O 2p": 54, "Ag 4d": 42, "Se 4p": 1, "the rest": 4}, "shares_of_the_highest_filled_state_percent": {"O 2p": 63, "Ag 4d": 31, "the rest": 5}, "shares_of_the_lowest_empty_state_percent": {"O 2p": 51, "Ag 4d": 43, "Se 4p": 1, "the rest": 5}}, "ground_state": {"method": "r²SCAN", "program": "our DFT code", "energy_above_hull_meV_per_atom": 83, "magnetic_order": "antiferromagnetic"}, "notes_on_the_results": {"notes": ["The remaining notes are on the crystal's structure and ground state.", "Without a U, the gap in r²SCAN of a compound with moments on an open d shell can be several times too narrow."]}, "run_times": {"this_property": ["Our DFT code, r²SCAN single point with density of states (20 atoms, 112 k-points, 768-point k-mesh for the density of states, spin-polarised): 1.8 min on 16 vCPUs (AMD EPYC)."]}}